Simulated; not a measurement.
{"formula": "NaMgF3", "space_group": "Pnma", "property": "relaxed structure and ground state", "method": {"name": "BEEF-vdW", "program": "VASP 6.6.1", "in_general": "The crystal is relaxed with density functional theory in VASP, a plane-wave PAW code, using BEEF-vdW, a nonlocal van der Waals functional that was trained on molecules, solids and surfaces, with spin. DFT starts from a learned potential's guess (PET-MAD or PET-OMat) where that lies near the starting structure, and from the starting structure too where the guess goes far. A few collinear magnetic orders are tried wherever a moment survives, and the relaxation keeps the starting symmetry unless such an order lowers it. All this is at 0 K, for perfectly ordered crystals, without zero-point energy, spin–orbit coupling or a Hubbard U. VASP gives the energies, forces and stresses, and our own optimiser moves the atoms and the cell, with the stress corrected for the finite cutoff."}, "structure": {"cell": {"a": 5.618, "b": 7.819, "c": 5.462}, "sites": [["Na", "4c", 0.0492, 0.25, 0.4875], ["Mg", "4a", 0, 0, 0], ["F", "4c", 0.4683, 0.25, 0.5951], ["F", "8d", 0.205, 0.5497, 0.7023]], "relaxed_in": "BEEF-vdW", "starting_structure": "a measured one from the Crystallography Open Database", "before_relaxation": {"space_group": "Pnma", "cell": {"a": 5.489, "b": 7.669, "c": 5.362}, "sites": [["Na", "4c", 0.044, 0.25, 0.4906], ["Mg", "4a", 0, 0, 0], ["F", "4c", 0.4727, 0.25, 0.5863], ["F", "8d", 0.2041, 0.547, 0.703]]}}, "values": {"volume_Å3_per_atom": 12.0, "density_g_per_cm3": 2.89, "formation_energy_eV_per_atom": -3.377, "band_gap_eV": 6.98, "least_direct_gap_eV": 6.98, "magnetic_order": "none"}, "measured": ["Measured at 300 K: a = 5.489 Å, b = 7.669 Å and c = 5.362 Å (Mitchell et al., Physics and Chemistry of Minerals, 2007; COD 9010943). The relaxed volume is 6.3% larger. In the measured cell, the relaxed fractional coordinates put every atom within 0.06 Å of its measured place."], "notes_on_the_results": {"notes": ["Relaxed NaMgF₃: space group Pnma, 20 atoms in the primitive cell, 12.00 Å³ per atom, 2.89 g/cm³", "Neighbours: Na has 8 F at 2.32 to 2.76 Å [1 more F at 3.21 Å]. Mg has 6 F at 2.03 Å [MgF₆ octahedron]. F1 has 2 Mg at 2.03 Å (149° apart) and 2 Na at 2.32 and 2.43 Å. F2 has 2 Mg at 2.03 Å (150° apart) and 3 Na (1 at 2.36, 1 at 2.61 and 1 at 2.76 Å). The shortest Na–Mg distance is 3.20 Å, Na–Na 3.82 Å and Mg–Mg 3.91 Å.", "Formation energy: −3.377 eV per atom, from bcc Na (space group Im-3m), hcp Mg (space group P6_3/mmc) and F₂ molecules.", "Magnetism: no moments survive from a start with parallel spins.", "Band gap (BEEF-vdW): 6.98 eV, direct, at Γ."]}, "run_times": {"this_calculation": ["The learned potential PET-MAD, first guess at the structure, which DFT may not use (20 atoms): 10 s on 4 vCPUs (AMD EPYC).", "VASP, BEEF-vdW single point, 2 runs (20 atoms): 39 s (24 k-points, spin-polarised, light settings) and 67 s (90 k-points) on 32 vCPUs.", "The learned potential PET-OMat, finite-difference Hessian to precondition DFT's relaxation (20 atoms): 8 s on 4 vCPUs (AMD EPYC).", "VASP, BEEF-vdW relaxation (20 atoms, 24 k-points, 3 steps): 2.5 min on 32 vCPUs (AMD EPYC).", "VASP, BEEF-vdW single point with band energies (20 atoms, 36 k-points, bands at 80 k-points): 5.3 min on 32 vCPUs (AMD EPYC).", "Together these used 5.1 vCPU-hours."]}}